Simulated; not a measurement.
{"formula": "Cs3Rb2NaCl6", "space_group": "C2/m", "property": "band gap", "method": {"name": "HSE06, without phonons or spin–orbit coupling, but for the values that name the coupling", "program": "dft"}, "values": {"band_gap_eV": 6.16, "gap_type": "direct", "valence_top_at": "Γ", "conduction_bottom_at": "Γ", "least_direct_gap_eV": 6.16, "band_gap_with_spin_orbit_eV": 6.12}, "structure": {"cell": {"a": 8.017, "b": 13.804, "c": 8.132, "beta": 109.16}, "sites": [["Cs", "2a", 0, 0, 0], ["Cs", "4g", 0, 0.3253, 0], ["Rb", "4h", 0, 0.1648, 0.5], ["Na", "2d", 0, 0.5, 0.5], ["Cl", "4i", 0.2673, 0, 0.7274], ["Cl", "8j", 0.2244, 0.3467, 0.7158]], "relaxed_in": "r²SCAN+rVV10", "starting_structure": "a calculated one from the Alexandria database"}, "ground_state": {"method": "r²SCAN+rVV10", "program": "dft", "energy_above_hull_meV_per_atom": 53, "band_gap_eV": 5.35, "magnetic_order": "none"}, "notes_on_the_results": {"notes": ["The gap with spin–orbit coupling is HSE06's, less the 0.04 eV that the coupling takes from the gap in r²SCAN on this structure."], "on_the_method": {"known_error": "In our tests on 19 halides to which it gave over 6 eV, HSE06 was 2 eV narrower than the measured gap on average."}}, "run_times": {"this_property": ["HSE06 single point with band energies (12 atoms, 18 k-points, bands at 7 k-points): 23 s on 16 vCPUs (Intel Xeon).", "r²SCAN single point, 2 runs (12 atoms): 7 s (3×3×3 k-mesh) and 26 s (96 k-points) on 4 vCPUs.", "r²SCAN single point with band energies (12 atoms, 3×3×3 k-mesh, bands at 80 k-points): 9 s on 16 vCPUs (Intel Xeon).", "r²SCAN single point with band energies (12 atoms, 3×3×3 k-mesh, bands at 5 k-points): 6 s on 4 vCPUs (AMD EPYC).", "r²SCAN+SOC single point with band energies (12 atoms, 3×3×3 k-mesh, with a search for the band edges over many further k-points): 15 s on 16 vCPUs (Intel Xeon).", "Together these used 15 vCPU-minutes.", "Of these, the runs added for a study of the band edges with spin–orbit coupling (methods run: r²SCAN, r²SCAN+SOC) used 9.0 vCPU-minutes.", "A calculation may also rest on runs that weren't added for it."]}}